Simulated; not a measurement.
{"material": "amorphous SiO₂/largely crystalline HfO₂ with an oxide layer of 75% Y and 25% W", "family": "dipole layers between amorphous silica and largely crystalline hafnia", "design": {"dopant": "Y", "codopant": "W", "share": 25}, "added_cations_1e14_per_cm2": {"W": 1.81, "Y": 5.44}, "method": "Learned potentials made this structure. NEP89 quenched the two films, and PET-MAD relaxed them, and then, with every mass set to 25 u, melted the middle of the stack at 5000 K, held it at 3200 K for 4.5 ps, cooled it to 1400 K in 9 ps and then to 100 K, and relaxed it. r²SCAN at 500 eV (PAW, Γ point, dipole correction) then relaxed it for up to 12 steps, towards 0.12 eV/Å. Atoms tagged 0 stayed where the potentials put them, and those tagged 2 moved as one body. The undoped stacks' and crystalline oxides' values were calculated beforehand in the DFT code, with the same PAW files. A threshold shift is the vacuum step of a blank, which is the same stack with a layer of HfO₂, less this stack's.", "check_against_measurements": "This method missed its check: for six elements, differences between mean shifts were 0.32 V off, where 0.25 was allowed and predicting no change gives 0.44. That supports a large change's direction, and not its size. The other quantities are unchecked. No measured shift was compared for W. Measured with Y alone, in other stacks: −0.14 V for 0.1 nm of its oxide, and −0.22 V for 0.7 nm (Zheng et al., IEEE Transactions on Electron Devices, 2022).", "limits": "There is no silicon channel, gate metal or fixed charge, and the layer was put at the interface by hand. The potentials have no explicit long-range electrostatics. PET-MAD's energies favour large dipoles more than r²SCAN's do, so it probably exaggerates differences between layers. The slab's free faces can set its gap. The melt's height is fixed by an assumed volume for each oxide, which the added thickness mostly repeats.", "note": "This is one small glass. Its step scatters from glass to glass by 0.6 to 1.2 V, depending on the layer, so only the mean of many is a prediction. A state's shares are as the DFT code divides it among the atoms, and another division would give other shares.", "zero_of_the_shifts": "The blank only adds HfO₂ to HfO₂, which should shift nothing, yet its vacuum step lies 0.26 ± 0.05 V from that of the stack with no layer, for an unknown cause. So the zero of these shifts is unsure by about that much, and those from the blank were mostly more negative than the measured ones.", "threshold_shift_of_all_cells_V": {"mean": -0.401, "standard_error": 0.072, "cells": 128, "mean_from_the_stack_with_no_layer": -0.137}, "r2SCAN": {"vacuum_step_hafnia_less_silica_eV": -1.845, "slab_gap_eV": 3.405, "highest_filled_state_shares": {"O": 0.95, "Si": 0.03, "Hf": 0.0, "Y": 0.02, "W": 0.0}, "lowest_empty_state_shares": {"O": 0.4, "Si": 0.0, "Hf": 0.07, "Y": 0.02, "W": 0.51}, "threshold_shift_V": 1.298, "largest_force_left_eV_per_angstrom": 0.116, "dopants": {"W": {"effective_coordination_number": 4.39, "oxygen_bond_angstrom": 1.831, "share_of_its_oxygens_on_Si": 0.0, "share_of_its_oxygens_on_Hf": 0.5}, "Y": {"effective_coordination_number": 5.65, "oxygen_bond_angstrom": 2.291, "share_of_its_oxygens_on_Si": 0.38, "share_of_its_oxygens_on_Hf": 0.52}}, "Si_O_Si_bridges": 41, "oxygens_on_one_Si": 14, "O_O_bonds": 0}, "structure_from_the_learned_potentials": {"cell_angstrom": [10.5, 10.5, 30.0], "elements": "O O Si Si O O O O O Si O O O Si Si Si O O Si O Si O O Si O Si O Si O O O O O O O Si Si O Si O Si Si Si O O O Si Si O Si O O O O Si O O Si O O O O O O Si O O O O O Si O Hf O O O O Hf Hf Hf O O O O O Hf O Hf O Hf O O O O Hf Hf O O Hf O O O Hf Hf Hf O O O O Hf O O Hf O O Hf Hf O O O O O O O O Hf O Hf O O O O Hf O O O Hf Hf O Hf O O Hf O Y O O Y O O O W Y O O O Y Y W O O O O Y O O O", "tags": "01011100010100111110101100111011011000000010000101000001101110110101001122121222111121212111222212121112122211222112112212211112111212212221121211111111111111111111111", "positions_angstrom": [[4.548, 9.423, 6.434], [9.829, 3.594, 9.452], [1.286, 8.733, 9.043], [0.567, 2.615, 9.871], [3.613, 1.549, 13.504], [3.512, 0.734, 11.01], [8.358, 1.677, 8.604], [8.595, 7.397, 7.898], [8.01, 4.345, 7.71], [4.67, 6.458, 10.387], [7.079, 8.586, 5.945], [0.007, 1.867, 11.212], [4.397, 6.359, 8.821], [4.321, 5.8, 7.325], [5.038, 8.423, 12.554], [1.608, 4.581, 13.865], [9.025, 8.751, 10.218], [9.309, 2.079, 15.286], [8.57, 7.497, 13.526], [0.946, 1.65, 8.586], [9.378, 7.48, 9.32], [2.76, 8.645, 8.356], [5.874, 1.316, 9.831], [3.928, 2.948, 14.332], [8.089, 6.135, 5.718], [7.242, 4.876, 6.365], [6.139, 9.62, 12.61], [4.305, 1.782, 9.984], [3.664, 9.268, 13.02], [6.336, 0.711, 5.462], [4.765, 7.948, 11.005], [3.435, 5.661, 11.056], [6.229, 2.314, 7.502], [4.831, 4.079, 13.522], [2.122, 3.962, 12.45], [0.662, 1.818, 6.976], [0.393, 9.435, 6.369], [3.767, 2.085, 8.436], [6.037, 2.273, 5.904], [2.039, 2.406, 6.4], [8.977, 3.139, 8.173], [6.831, 1.205, 8.502], [3.047, 0.315, 12.557], [0.237, 0.528, 6.07], [6.647, 10.227, 7.881], [4.456, 2.57, 5.763], [3.451, 2.866, 7.019], [7.316, 10.185, 13.595], [1.895, 8.942, 5.927], [2.92, 4.13, 11.075], [9.952, 2.892, 6.891], [6.951, 3.549, 5.393], [3.434, 4.455, 7.301], [9.718, 8.455, 5.775], [8.378, 7.651, 6.31], [4.224, 3.199, 10.789], [1.822, 3.628, 10.003], [3.227, 8.516, 6.782], [8.417, 0.575, 12.763], [10.06, 7.976, 13.068], [1.512, 10.409, 12.945], [3.613, 6.975, 6.454], [7.842, 4.472, 12.002], [6.096, 5.708, 10.761], [6.135, 9.835, 6.384], [8.804, 6.078, 9.985], [0.512, 7.299, 9.22], [7.932, 8.811, 14.211], [0.296, 9.447, 7.982], [5.799, 5.492, 6.759], [7.711, 5.816, 11.071], [1.368, 9.471, 10.434], [1.452, 0.153, 23.078], [5.286, 8.907, 22.598], [6.465, 7.183, 20.968], [0.083, 0.157, 24.55], [1.268, 7.209, 20.926], [9.289, 1.903, 24.178], [1.451, 7.153, 23.076], [9.289, 8.901, 24.18], [0.777, 1.646, 18.736], [6.358, 3.676, 20.859], [6.465, 0.246, 20.927], [0.17, 8.81, 15.781], [5.332, 7.156, 24.556], [2.647, 7.156, 19.167], [8.143, 0.153, 24.606], [4.941, 5.38, 20.463], [2.564, 1.903, 22.794], [7.725, 7.068, 19.416], [6.296, 1.872, 18.776], [1.168, 0.75, 16.315], [0.084, 7.156, 24.551], [8.143, 3.654, 24.605], [4.036, 8.902, 24.181], [6.7, 7.153, 23.082], [3.852, 8.799, 18.802], [0.036, 5.409, 22.593], [6.772, 2.299, 15.763], [7.812, 1.903, 22.794], [6.773, 8.956, 19.046], [7.682, 3.56, 17.076], [7.417, 3.733, 19.074], [1.451, 3.653, 23.077], [5.116, 8.944, 20.431], [8.143, 7.152, 24.607], [5.332, 0.155, 24.555], [7.812, 5.404, 22.793], [2.555, 3.669, 14.875], [4.881, 1.962, 20.399], [7.814, 8.902, 22.794], [5.332, 3.655, 24.557], [4.036, 5.402, 24.183], [3.791, 3.696, 20.686], [3.976, 0.147, 20.639], [4.036, 1.902, 24.183], [6.398, 5.276, 13.4], [8.892, 0.731, 17.582], [0.037, 8.907, 22.594], [5.286, 5.408, 22.599], [3.966, 7.178, 20.746], [0.083, 3.654, 24.549], [2.891, 3.654, 24.605], [9.864, 6.345, 16.687], [4.862, 2.607, 15.628], [7.618, 0.352, 19.235], [3.575, 1.981, 18.796], [6.701, 0.152, 23.083], [8.659, 2.346, 19.829], [6.369, 5.558, 18.941], [8.832, 5.18, 19.36], [2.891, 0.153, 24.605], [10.433, 5.546, 20.499], [0.036, 1.908, 22.592], [2.565, 8.903, 22.79], [1.188, 0.072, 20.91], [9.288, 5.403, 24.179], [6.7, 3.654, 23.082], [5.285, 1.908, 22.599], [10.387, 1.71, 20.515], [9.189, 10.43, 20.412], [2.89, 7.153, 24.604], [10.394, 8.821, 20.453], [2.564, 5.403, 22.792], [2.538, 0.118, 18.967], [6.782, 0.575, 14.827], [0.828, 3.63, 20.768], [9.141, 2.708, 12.89], [3.669, 5.473, 18.813], [9.345, 8.151, 18.521], [0.233, 3.453, 17.05], [0.272, 7.777, 17.206], [2.284, 3.726, 18.874], [1.142, 8.792, 18.798], [5.32, 7.061, 13.417], [8.136, 6.181, 14.434], [9.199, 4.557, 15.722], [10.161, 10.027, 11.524], [10.303, 1.686, 16.822], [7.698, 7.018, 12.189], [1.752, 6.165, 14.041], [1.068, 5.723, 18.916], [7.364, 3.624, 14.396], [1.509, 8.282, 14.007], [0.021, 4.128, 13.945], [9.163, 7.219, 20.862], [1.996, 7.284, 17.02]]}, "structure_after_r2SCAN": {"cell_angstrom": [10.5, 10.5, 30.0], "elements": "O O Si Si O O O O O Si O O O Si Si Si O O Si O Si O O Si O Si O Si O O O O O O O Si Si O Si O Si Si Si O O O Si Si O Si O O O O Si O O Si O O O O O O Si O O O O O Si O Hf O O O O Hf Hf Hf O O O O O Hf O Hf O Hf O O O O Hf Hf O O Hf O O O Hf Hf Hf O O O O Hf O O Hf O O Hf Hf O O O O O O O O Hf O Hf O O O O Hf O O O Hf Hf O Hf O O Hf O Y O O Y O O O W Y O O O Y Y W O O O O Y O O O", "tags": "01011100010100111110101100111011011000000010000101000001101110110101001122121222111121212111222212121112122211222112112212211112111212212221121211111111111111111111111", "positions_angstrom": [[4.548, 9.423, 6.434], [9.835, 3.584, 9.455], [1.286, 8.733, 9.043], [0.608, 2.638, 9.857], [3.719, 1.557, 13.517], [3.545, 0.782, 11.018], [8.358, 1.677, 8.604], [8.595, 7.397, 7.898], [8.01, 4.345, 7.71], [4.704, 6.493, 10.379], [7.079, 8.586, 5.945], [0.107, 1.882, 11.21], [4.397, 6.359, 8.821], [4.321, 5.8, 7.325], [5.124, 8.467, 12.533], [1.739, 4.606, 13.809], [9.071, 8.767, 10.229], [9.541, 2.169, 15.093], [8.652, 7.559, 13.449], [0.946, 1.65, 8.586], [9.388, 7.498, 9.314], [2.76, 8.645, 8.356], [5.896, 1.328, 9.838], [4.042, 2.97, 14.31], [8.089, 6.135, 5.718], [7.242, 4.876, 6.365], [6.201, 9.69, 12.59], [4.332, 1.804, 9.971], [3.749, 9.295, 13.013], [6.336, 0.711, 5.462], [4.836, 7.986, 10.986], [3.472, 5.7, 11.056], [6.229, 2.314, 7.502], [4.923, 4.096, 13.482], [2.259, 3.929, 12.43], [0.662, 1.818, 6.976], [0.393, 9.435, 6.369], [3.767, 2.085, 8.436], [6.037, 2.273, 5.904], [2.039, 2.406, 6.4], [8.977, 3.139, 8.173], [6.831, 1.205, 8.502], [3.121, 0.341, 12.567], [0.237, 0.528, 6.07], [6.647, 10.227, 7.881], [4.456, 2.57, 5.763], [3.451, 2.866, 7.019], [7.4, 10.268, 13.54], [1.895, 8.942, 5.927], [2.977, 4.161, 11.028], [9.952, 2.892, 6.891], [6.951, 3.549, 5.393], [3.434, 4.455, 7.301], [9.718, 8.455, 5.775], [8.378, 7.651, 6.31], [4.284, 3.249, 10.724], [1.846, 3.678, 9.976], [3.227, 8.516, 6.782], [8.478, 0.645, 12.681], [10.175, 7.961, 13.056], [1.596, 10.426, 12.968], [3.613, 6.975, 6.454], [7.894, 4.515, 11.969], [6.131, 5.741, 10.759], [6.135, 9.835, 6.384], [8.842, 6.074, 9.946], [0.512, 7.299, 9.22], [8.036, 8.889, 14.118], [0.296, 9.447, 7.982], [5.799, 5.492, 6.759], [7.75, 5.852, 11.034], [1.411, 9.477, 10.426], [1.422, 0.484, 22.849], [5.257, 9.238, 22.37], [6.448, 7.497, 20.739], [0.054, 0.488, 24.322], [1.272, 7.533, 20.702], [9.26, 2.234, 23.95], [1.422, 7.484, 22.848], [9.26, 9.232, 23.952], [0.77, 1.946, 18.572], [6.328, 3.985, 20.622], [6.442, 0.6, 20.692], [0.022, 9.1, 15.591], [5.302, 7.487, 24.328], [2.664, 7.491, 18.894], [8.114, 0.484, 24.378], [4.93, 5.697, 20.217], [2.534, 2.234, 22.566], [7.723, 7.386, 19.207], [6.321, 2.175, 18.47], [1.329, 0.87, 16.331], [0.055, 7.487, 24.323], [8.114, 3.984, 24.376], [4.007, 9.232, 23.953], [6.671, 7.484, 22.854], [3.863, 9.124, 18.538], [0.007, 5.74, 22.365], [6.901, 2.369, 15.793], [7.782, 2.234, 22.566], [6.764, 9.278, 18.846], [7.87, 3.791, 16.935], [7.45, 4.052, 18.866], [1.422, 3.984, 22.849], [5.096, 9.274, 20.186], [8.114, 7.483, 24.379], [5.303, 0.486, 24.327], [7.783, 5.735, 22.565], [2.667, 3.702, 14.855], [4.87, 2.285, 20.133], [7.785, 9.233, 22.566], [5.303, 3.986, 24.328], [4.006, 5.733, 23.954], [3.773, 4.02, 20.432], [3.961, 0.475, 20.363], [4.007, 2.233, 23.955], [6.472, 5.307, 13.369], [8.9, 1.074, 17.396], [0.008, 9.238, 22.366], [5.256, 5.739, 22.371], [3.951, 7.506, 20.486], [0.054, 3.985, 24.321], [2.862, 3.985, 24.376], [9.894, 6.6, 16.493], [4.996, 2.648, 15.601], [7.626, 0.658, 19.036], [3.581, 2.315, 18.534], [6.672, 0.483, 22.855], [8.624, 2.653, 19.688], [6.377, 5.866, 18.712], [8.838, 5.493, 19.177], [2.862, 0.484, 24.377], [10.457, 5.881, 20.265], [0.007, 2.239, 22.364], [2.536, 9.234, 22.562], [1.176, 0.388, 20.691], [9.258, 5.734, 23.951], [6.671, 3.984, 22.854], [5.256, 2.239, 22.37], [10.369, 2.026, 20.321], [9.185, 10.742, 20.203], [2.861, 7.484, 24.376], [10.409, 9.148, 20.242], [2.534, 5.734, 22.564], [2.531, 0.441, 18.65], [6.933, 0.676, 14.792], [0.817, 3.968, 20.529], [9.222, 2.767, 12.804], [3.666, 5.798, 18.553], [9.314, 8.501, 18.301], [0.41, 3.65, 16.828], [0.21, 8.086, 17.002], [2.28, 4.049, 18.603], [1.142, 9.086, 18.579], [5.42, 7.116, 13.397], [8.183, 6.269, 14.368], [9.322, 4.737, 15.56], [10.243, 10.032, 11.548], [10.444, 1.881, 16.663], [7.782, 7.074, 12.121], [1.918, 6.184, 13.997], [1.058, 6.094, 18.649], [7.465, 3.678, 14.37], [1.636, 8.294, 14.053], [0.137, 4.222, 13.828], [9.163, 7.548, 20.634], [1.972, 7.703, 16.679]]}, "run_times": ["melt and quench of 2 cells with the learned potential PET-MAD, 64 runs (167 atoms): 2,083 to 6,681 s each on 4 vCPUs (AMD EPYC, Intel Xeon).", "r²SCAN relaxation, 128 runs (167 atoms): 107 to 625 s each on 16 vCPUs (AMD EPYC, Intel Xeon).", "HSE06 single point, 4 runs (167 atoms): 434 to 575 s each on 16 vCPUs (AMD EPYC)."]}